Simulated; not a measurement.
{"formula": "Y2RhAu3Ga4", "space_group": "P-4m2", "property": "Bader charges", "method": {"name": "r²SCAN, with Bader's analysis of the density", "program": "our DFT code", "known_error": "In our tests on over 100 crystals, our DFT code's and VASP's mean charges of an element differed by 0.01 e in the median, and by about 0.3 e at most, in perchlorates, where our DFT code's match a calculation with all the electrons."}, "notes": ["Sites are numbered by element in the order of the structure's list, and are given only where an element's atoms differ by 0.05 e or more.", "A Bader charge is not an oxidation state: in a salt it's usually smaller, and in an alloy it also counts how the atoms share the space.", "Our own script averages the atoms' charges, and gives any maximum of the density on a bond between two like atoms of a non-metal or metalloid to those atoms.", "Electrons between the atoms, as in an electride, count as an atom's unless the density has a maximum there.", "The values leave out spin–orbit coupling."], "values": {"mean_charges_e": {"Y": 1.81, "Rh": -0.7, "Au": -1.34, "Ga": 0.27}, "charges_of_unlike_sites_e": {"Au1": -0.97, "Au2": -1.52, "Ga1": 0.35, "Ga2": 0.34, "Ga3": 0.2}, "mean_basin_volumes_Å3": {"Y": 16.1, "Rh": 20.2, "Au": 25.1, "Ga": 15.3}}, "structure": {"cell": {"a": 4.124, "c": 11.104}, "sites": [["Y", "2g", 0, 0.5, 0.245], ["Rh", "1a", 0, 0, 0], ["Au", "1b", 0.5, 0.5, 0], ["Au", "2g", 0, 0.5, 0.6444], ["Ga", "1c", 0.5, 0.5, 0.5], ["Ga", "1d", 0, 0, 0.5], ["Ga", "2g", 0, 0.5, 0.8683]], "relaxed_in": "r²SCAN", "starting_structure": "a calculated one from the Alexandria database"}, "ground_state": {"method": "r²SCAN", "program": "our DFT code", "energy_above_hull_meV_per_atom": 48, "magnetic_order": "none"}, "run_times": {"this_property": ["Our DFT code, r²SCAN single point with Bader charges (10 atoms, 432 k-points): 40 s on 4 vCPUs (AMD EPYC)."]}}